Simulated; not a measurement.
{"series": "Hyperfine couplings: single H atoms in oxygen vacancies in amorphous In–Ga–Zn oxide (In:Ga:Zn = 2:1:2)", "what_changes": "the site", "about": "These values are gathered from the members' own records, and the series may have further members that aren't given here. A pair of members is compared in the methods that have both. The methods disagree on it if two put it in opposite orders, each by more than any stated margin, and it's otherwise too close to tell if one is within that margin. Signs are counted likewise. A percentage is null where the mean size is within the margin. Agreement between methods doesn't show that they're right.", "quantities": [{"quantity": "the standard deviation of the whole ESR pattern at charge 0 (with one electron trapped on metals), in mT", "methods_and_checks": ["Plane-wave PAW DFT in VASP 6.6.1, with the potentials In_d, Ga_d_GW, Zn, O and H, at 450 eV, in a periodic amorphous cell of about 72 metal atoms, made self-consistent at the one k-point (¼, ¼, ¼). Each run begins with a rough one in PBEsol, which in a charged cell gives a BRMIX warning, as it starts from neutral atoms. Every run is a single point at a structure that r²SCAN relaxed in our DFT code, in a cell that a learned potential had quenched. A defect's structure is a minimum from a search about one site. It needn't be the lowest there, nor its charge the stable one. The cell has one defect for about 100 O, and a uniform background cancels any charge. Its O are matched to the perfect film's by the least movement, which also names any vacant site, and a distance from the defect is from the nearest of that site and its H. r²SCAN and LAK are meta-GGAs, and HSE06 is a screened hybrid. A hyperfine coupling, as ESR or ENDOR sees it, is between the cell's one unpaired electron and a nucleus, with the atoms at rest, scalar relativity and no spin–orbit coupling. It has an isotropic (Fermi contact) part and a dipolar one, and its principal values include both. The core's polarisation is included for O, and left out for the metals. The nuclear g-factors are 5.586 for ¹H, −0.758 for ¹⁷O, 1.231 for ¹¹⁵In, 1.344 for ⁶⁹Ga and 0.350 for ⁶⁷Zn, from PySCF's table. An atom's spin is that within its own sphere, so the atoms' spins add up to less than one, and H's small sphere holds only about 37% of a neutral H atom's. The spread is the share of the atoms over which the spin lies, by the participation ratio of their spins' sizes. The pattern's standard deviation is that in field of all the ESR lines together, resolved splittings included, from the couplings of all the cell's In, Ga and H, taken as those isotopes, over all directions, at a g of 2 and in a much greater field. It isn't one line's width, and where one nucleus gives most of it, ESR may see separate lines. In, Ga and Zn count as bonded to O within 2.65, 2.35 and 2.5 Å, and to H within 2.45, 2.2 and 2.25, and H to O within 1.3. Such a form is almost never the stable one, and many sites have none. Of about 2,100, 99% lay over the mean of the two neighbouring charges in HSE06, and a neutral H atom by 1.7 to 3.2 eV. In eight small radicals in r²SCAN, each element's largest principal values were on average within 3% of those of PySCF with all electrons. In another, whose spin lies in a p orbital of O, r²SCAN's isotropic part there was 50% too large, and HSE06's 4%. At a Zn with spin in its d shell, the core's term that is left out can exceed the isotropic coupling. In six defects' cells in r²SCAN, four k-points moved the largest isotropic coupling by at most 3%, though in three the gap closed, so a larger cell, which wasn't tried, might not hold the electron so. LAK's and HSE06's values are at r²SCAN's structure, and would differ at their own. No second code has repeated a film. Against the largest principal values at ten nuclei, of interstitial Zn in ZnSe, H in CaF₂, muonium in MgO and the radicals ZnH, GaO and InO, HSE06's median miss was 5%, with eight within 30%, which passes our bars of 15% and three quarters. r²SCAN's was 5%, and LAK's 6%. But the only Ga and In among them, in GaO and InO, were 46 and 68% too small in HSE06, 30 and 44% in r²SCAN, and 10 and 12% in LAK. We found no measured coupling of a vacancy, or in a film."], "members": [{"member": "cell 2, site 106", "note": "Its form is shallow in r²SCAN, and may ionise in a larger cell.", "r²SCAN": 121.8, "LAK": 132.8, "HSE06": 127.6}, {"member": "cell 3, site 116", "note": "Its form is shallow in r²SCAN, and may ionise in a larger cell.", "r²SCAN": 144.6, "LAK": 156.3, "HSE06": 148.9}, {"member": "cell 3, site 140", "note": "Its form is shallow in r²SCAN, and may ionise in a larger cell. Its form is a separate and much higher structure.", "r²SCAN": 97.1, "HSE06": 104.0}, {"member": "cell 4, site 146", "note": "Its form is shallow in r²SCAN, and may ionise in a larger cell."}, {"member": "cell 5, site 157"}, {"member": "cell 6, site 117", "note": "Its form lies over another that a wider search found at its site.", "r²SCAN": 301.9, "LAK": 306.0, "HSE06": 329.9}, {"member": "cell 6, site 117, from a later search", "note": "Its form is shallow in r²SCAN, and may ionise in a larger cell.", "r²SCAN": 247.9, "LAK": 242.6, "HSE06": 271.6}, {"member": "cell 6, site 78", "r²SCAN": 562.4, "LAK": 574.5, "HSE06": 597.9}, {"member": "cell 7, site 105", "note": "Its form lies over another that a wider search found at its site."}, {"member": "cell 7, site 113", "note": "Its form is a separate and much higher structure.", "r²SCAN": 417.7, "LAK": 435.6, "HSE06": 441.0}, {"member": "cell 7, site 71", "note": "Its form lies over another that a wider search found at its site."}, {"member": "cell 7, site 71, from a later search", "note": "Its form is shallow in r²SCAN, and may ionise in a larger cell.", "r²SCAN": 633.4, "LAK": 676.0, "HSE06": 664.8}]}, {"quantity": "⁶⁹Ga's isotropic coupling at the metal with the most spin at charge 0 (with one electron trapped on metals), in MHz", "methods_and_checks": ["Plane-wave PAW DFT in VASP 6.6.1, with the potentials In_d, Ga_d_GW, Zn, O and H, at 450 eV, in a periodic amorphous cell of about 72 metal atoms, made self-consistent at the one k-point (¼, ¼, ¼). Each run begins with a rough one in PBEsol, which in a charged cell gives a BRMIX warning, as it starts from neutral atoms. Every run is a single point at a structure that r²SCAN relaxed in our DFT code, in a cell that a learned potential had quenched. A defect's structure is a minimum from a search about one site. It needn't be the lowest there, nor its charge the stable one. The cell has one defect for about 100 O, and a uniform background cancels any charge. Its O are matched to the perfect film's by the least movement, which also names any vacant site, and a distance from the defect is from the nearest of that site and its H. r²SCAN and LAK are meta-GGAs, and HSE06 is a screened hybrid. A hyperfine coupling, as ESR or ENDOR sees it, is between the cell's one unpaired electron and a nucleus, with the atoms at rest, scalar relativity and no spin–orbit coupling. It has an isotropic (Fermi contact) part and a dipolar one, and its principal values include both. The core's polarisation is included for O, and left out for the metals. The nuclear g-factors are 5.586 for ¹H, −0.758 for ¹⁷O, 1.231 for ¹¹⁵In, 1.344 for ⁶⁹Ga and 0.350 for ⁶⁷Zn, from PySCF's table. An atom's spin is that within its own sphere, so the atoms' spins add up to less than one, and H's small sphere holds only about 37% of a neutral H atom's. The spread is the share of the atoms over which the spin lies, by the participation ratio of their spins' sizes. The pattern's standard deviation is that in field of all the ESR lines together, resolved splittings included, from the couplings of all the cell's In, Ga and H, taken as those isotopes, over all directions, at a g of 2 and in a much greater field. It isn't one line's width, and where one nucleus gives most of it, ESR may see separate lines. In, Ga and Zn count as bonded to O within 2.65, 2.35 and 2.5 Å, and to H within 2.45, 2.2 and 2.25, and H to O within 1.3. Such a form is almost never the stable one, and many sites have none. Of about 2,100, 99% lay over the mean of the two neighbouring charges in HSE06, and a neutral H atom by 1.7 to 3.2 eV. In eight small radicals in r²SCAN, each element's largest principal values were on average within 3% of those of PySCF with all electrons. In another, whose spin lies in a p orbital of O, r²SCAN's isotropic part there was 50% too large, and HSE06's 4%. At a Zn with spin in its d shell, the core's term that is left out can exceed the isotropic coupling. In six defects' cells in r²SCAN, four k-points moved the largest isotropic coupling by at most 3%, though in three the gap closed, so a larger cell, which wasn't tried, might not hold the electron so. LAK's and HSE06's values are at r²SCAN's structure, and would differ at their own. No second code has repeated a film. Against the largest principal values at ten nuclei, of interstitial Zn in ZnSe, H in CaF₂, muonium in MgO and the radicals ZnH, GaO and InO, HSE06's median miss was 5%, with eight within 30%, which passes our bars of 15% and three quarters. r²SCAN's was 5%, and LAK's 6%. But the only Ga and In among them, in GaO and InO, were 46 and 68% too small in HSE06, 30 and 44% in r²SCAN, and 10 and 12% in LAK. We found no measured coupling of a vacancy, or in a film."], "members": [{"note": "Its form is shallow in r²SCAN, and may ionise in a larger cell.", "r²SCAN": 2911.0, "LAK": 3253.0, "HSE06": 3103.0}, {"member": "cell 3, site 116, Ga 41 (3 O)", "note": "Its form is shallow in r²SCAN, and may ionise in a larger cell.", "r²SCAN": 3567.0, "LAK": 3882.0, "HSE06": 3689.0}, {"member": "cell 3, site 140, Ga 35 (3 O)", "note": "Its form is shallow in r²SCAN, and may ionise in a larger cell. Its form is a separate and much higher structure.", "r²SCAN": 2399.0, "LAK": 2636.0, "HSE06": 2587.0}, {"note": "Its form lies over another that a wider search found at its site."}]}, {"quantity": "¹H's isotropic coupling at an H that isn't a hydroxyl's at charge 0 (with one electron trapped on metals), in MHz", "methods_and_checks": ["Plane-wave PAW DFT in VASP 6.6.1, with the potentials In_d, Ga_d_GW, Zn, O and H, at 450 eV, in a periodic amorphous cell of about 72 metal atoms, made self-consistent at the one k-point (¼, ¼, ¼). Each run begins with a rough one in PBEsol, which in a charged cell gives a BRMIX warning, as it starts from neutral atoms. Every run is a single point at a structure that r²SCAN relaxed in our DFT code, in a cell that a learned potential had quenched. A defect's structure is a minimum from a search about one site. It needn't be the lowest there, nor its charge the stable one. The cell has one defect for about 100 O, and a uniform background cancels any charge. Its O are matched to the perfect film's by the least movement, which also names any vacant site, and a distance from the defect is from the nearest of that site and its H. r²SCAN and LAK are meta-GGAs, and HSE06 is a screened hybrid. A hyperfine coupling, as ESR or ENDOR sees it, is between the cell's one unpaired electron and a nucleus, with the atoms at rest, scalar relativity and no spin–orbit coupling. It has an isotropic (Fermi contact) part and a dipolar one, and its principal values include both. The core's polarisation is included for O, and left out for the metals. The nuclear g-factors are 5.586 for ¹H, −0.758 for ¹⁷O, 1.231 for ¹¹⁵In, 1.344 for ⁶⁹Ga and 0.350 for ⁶⁷Zn, from PySCF's table. An atom's spin is that within its own sphere, so the atoms' spins add up to less than one, and H's small sphere holds only about 37% of a neutral H atom's. The spread is the share of the atoms over which the spin lies, by the participation ratio of their spins' sizes. The pattern's standard deviation is that in field of all the ESR lines together, resolved splittings included, from the couplings of all the cell's In, Ga and H, taken as those isotopes, over all directions, at a g of 2 and in a much greater field. It isn't one line's width, and where one nucleus gives most of it, ESR may see separate lines. In, Ga and Zn count as bonded to O within 2.65, 2.35 and 2.5 Å, and to H within 2.45, 2.2 and 2.25, and H to O within 1.3. Such a form is almost never the stable one, and many sites have none. Of about 2,100, 99% lay over the mean of the two neighbouring charges in HSE06, and a neutral H atom by 1.7 to 3.2 eV. In eight small radicals in r²SCAN, each element's largest principal values were on average within 3% of those of PySCF with all electrons. In another, whose spin lies in a p orbital of O, r²SCAN's isotropic part there was 50% too large, and HSE06's 4%. At a Zn with spin in its d shell, the core's term that is left out can exceed the isotropic coupling. In six defects' cells in r²SCAN, four k-points moved the largest isotropic coupling by at most 3%, though in three the gap closed, so a larger cell, which wasn't tried, might not hold the electron so. LAK's and HSE06's values are at r²SCAN's structure, and would differ at their own. No second code has repeated a film. Against the largest principal values at ten nuclei, of interstitial Zn in ZnSe, H in CaF₂, muonium in MgO and the radicals ZnH, GaO and InO, HSE06's median miss was 5%, with eight within 30%, which passes our bars of 15% and three quarters. r²SCAN's was 5%, and LAK's 6%. But the only Ga and In among them, in GaO and InO, were 46 and 68% too small in HSE06, 30 and 44% in r²SCAN, and 10 and 12% in LAK. We found no measured coupling of a vacancy, or in a film."], "members": [{"note": "Its form is shallow in r²SCAN, and may ionise in a larger cell.", "r²SCAN": 76.0, "LAK": 74.0}, {"note": "Its form is shallow in r²SCAN, and may ionise in a larger cell.", "r²SCAN": 95.0, "LAK": 96.0, "HSE06": 84.0}, {"note": "Its form is shallow in r²SCAN, and may ionise in a larger cell. Its form is a separate and much higher structure.", "r²SCAN": -3.0, "LAK": -4.0, "HSE06": -2.0}, {"note": "Its form is shallow in r²SCAN, and may ionise in a larger cell."}, {"note": "Its form lies over another that a wider search found at its site.", "r²SCAN": 70.0, "LAK": 70.0}, {"note": "Its form is shallow in r²SCAN, and may ionise in a larger cell.", "HSE06": 28.0}, {"r²SCAN": 73.0, "LAK": 76.0}, {"note": "Its form lies over another that a wider search found at its site.", "LAK": 9.0, "HSE06": 8.0}, {"note": "Its form is a separate and much higher structure.", "r²SCAN": 2.0, "LAK": 1.0, "HSE06": 3.0}, {"note": "Its form lies over another that a wider search found at its site."}, {"note": "Its form is shallow in r²SCAN, and may ionise in a larger cell.", "r²SCAN": 97.0, "LAK": 93.0, "HSE06": 86.0}]}, {"quantity": "¹¹⁵In's isotropic coupling at the metal with the most spin at charge 0 (with one electron trapped on metals), in MHz", "methods_and_checks": ["Plane-wave PAW DFT in VASP 6.6.1, with the potentials In_d, Ga_d_GW, Zn, O and H, at 450 eV, in a periodic amorphous cell of about 72 metal atoms, made self-consistent at the one k-point (¼, ¼, ¼). Each run begins with a rough one in PBEsol, which in a charged cell gives a BRMIX warning, as it starts from neutral atoms. Every run is a single point at a structure that r²SCAN relaxed in our DFT code, in a cell that a learned potential had quenched. A defect's structure is a minimum from a search about one site. It needn't be the lowest there, nor its charge the stable one. The cell has one defect for about 100 O, and a uniform background cancels any charge. Its O are matched to the perfect film's by the least movement, which also names any vacant site, and a distance from the defect is from the nearest of that site and its H. r²SCAN and LAK are meta-GGAs, and HSE06 is a screened hybrid. A hyperfine coupling, as ESR or ENDOR sees it, is between the cell's one unpaired electron and a nucleus, with the atoms at rest, scalar relativity and no spin–orbit coupling. It has an isotropic (Fermi contact) part and a dipolar one, and its principal values include both. The core's polarisation is included for O, and left out for the metals. The nuclear g-factors are 5.586 for ¹H, −0.758 for ¹⁷O, 1.231 for ¹¹⁵In, 1.344 for ⁶⁹Ga and 0.350 for ⁶⁷Zn, from PySCF's table. An atom's spin is that within its own sphere, so the atoms' spins add up to less than one, and H's small sphere holds only about 37% of a neutral H atom's. The spread is the share of the atoms over which the spin lies, by the participation ratio of their spins' sizes. The pattern's standard deviation is that in field of all the ESR lines together, resolved splittings included, from the couplings of all the cell's In, Ga and H, taken as those isotopes, over all directions, at a g of 2 and in a much greater field. It isn't one line's width, and where one nucleus gives most of it, ESR may see separate lines. In, Ga and Zn count as bonded to O within 2.65, 2.35 and 2.5 Å, and to H within 2.45, 2.2 and 2.25, and H to O within 1.3. Such a form is almost never the stable one, and many sites have none. Of about 2,100, 99% lay over the mean of the two neighbouring charges in HSE06, and a neutral H atom by 1.7 to 3.2 eV. In eight small radicals in r²SCAN, each element's largest principal values were on average within 3% of those of PySCF with all electrons. In another, whose spin lies in a p orbital of O, r²SCAN's isotropic part there was 50% too large, and HSE06's 4%. At a Zn with spin in its d shell, the core's term that is left out can exceed the isotropic coupling. In six defects' cells in r²SCAN, four k-points moved the largest isotropic coupling by at most 3%, though in three the gap closed, so a larger cell, which wasn't tried, might not hold the electron so. LAK's and HSE06's values are at r²SCAN's structure, and would differ at their own. No second code has repeated a film. Against the largest principal values at ten nuclei, of interstitial Zn in ZnSe, H in CaF₂, muonium in MgO and the radicals ZnH, GaO and InO, HSE06's median miss was 5%, with eight within 30%, which passes our bars of 15% and three quarters. r²SCAN's was 5%, and LAK's 6%. But the only Ga and In among them, in GaO and InO, were 46 and 68% too small in HSE06, 30 and 44% in r²SCAN, and 10 and 12% in LAK. We found no measured coupling of a vacancy, or in a film."], "members": [{"note": "Its form is shallow in r²SCAN, and may ionise in a larger cell."}, {"member": "cell 6, site 117, In 7 (4 O)", "note": "Its form lies over another that a wider search found at its site.", "r²SCAN": 2939.0, "LAK": 2978.0, "HSE06": 3212.0}, {"member": "cell 6, site 117, from a later search, In 16 (4 O)", "note": "Its form is shallow in r²SCAN, and may ionise in a larger cell.", "r²SCAN": 2280.0, "LAK": 2239.0, "HSE06": 2523.0}, {"member": "cell 6, site 78, In 5 (4 O)", "r²SCAN": 5479.0, "LAK": 5597.0, "HSE06": 5825.0}, {"member": "cell 7, site 113, In 12 (3 O)", "note": "Its form is a separate and much higher structure.", "r²SCAN": 4055.0, "LAK": 4235.0, "HSE06": 4280.0}, {"member": "cell 7, site 71, In 26 (3 O)", "note": "Its form lies over another that a wider search found at its site."}, {"member": "cell 7, site 71, from a later search, In 26 (3 O)", "note": "Its form is shallow in r²SCAN, and may ionise in a larger cell.", "r²SCAN": 6171.0, "LAK": 6585.0, "HSE06": 6476.0}]}]}